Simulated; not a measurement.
{"formula": "Rb3Sb2Br9", "space_group": "P-3m1", "property": "an insulator's quasiparticle gap, with spin–orbit coupling", "method": {"name": "G₀W₀ with spin–orbit coupling, starting from the crystal as relaxed in r²SCAN+rVV10", "program": "dft", "run_in": "G₀W₀ with spin–orbit coupling", "as_run": ["G₀W₀ from r²SCAN, by the DFT code, on the structure that r²SCAN+rVV10 relaxed in the DFT code, with the screening's full dependence on frequency and without phonons. Each band edge is then moved as spin–orbit coupling moves it in r²SCAN."], "by_quantity": ["band gap, least direct gap: G₀W₀ from r²SCAN, plus r²SCAN's shift by spin–orbit coupling"], "in_general": "One step of many-body perturbation theory corrects the band edges, usually r²SCAN's. With elements beyond Ni, each then moves as spin–orbit coupling moves it in r²SCAN. Excitons and phonons are left out. On 23 heavy-atom crystals it missed measured gaps by 0.2 eV on average and 0.9 at worst, mostly too wide. Beyond those, CsF's was 0.8 too narrow. Copper's filled d levels make gaps about 1 eV too narrow, probably partly because our basis is incomplete. The DFT code calculates the quasiparticle levels, and r²SCAN's with and without the coupling. Our own scripts extrapolate the first in plane waves and k-points, interpolate them onto the crystal's denser bands, and add the coupling's effect.", "caveats": ["No parameter was fitted to measurement, but r²SCAN is G₀W₀'s usual start here because it came nearest to measured gaps in tests, which may have included this crystal."]}, "notes": ["G₀W₀ from r²SCAN, by the DFT code, on the structure that r²SCAN+rVV10 relaxed in the DFT code, with the screening's full dependence on frequency and without phonons. Each band edge is then moved as spin–orbit coupling moves it in r²SCAN."], "structure": {"cell": {"a": 7.736, "c": 9.597}, "sites": [["Rb", "1a", 0, 0, 0], ["Rb", "2d", "1/3", "2/3", 0.3329], ["Sb", "2d", "1/3", "2/3", 0.8072], ["Br", "3e", 0.5, 0, 0], ["Br", "6i", 0.1658, 0.8342, 0.6582]], "relaxed_in": "r²SCAN+rVV10", "starting_structure": "a calculated one from the Materials Project"}, "values": {"band_gap_by_G₀W₀_plus_r²SCAN's_shift_by_spin–orbit_coupling_in_eV": 3.03, "least_direct_gap_by_G₀W₀_plus_r²SCAN's_shift_by_spin–orbit_coupling_in_eV": 3.04, "excess_of_the_least_direct_gap_over_the_band_gap_by_G₀W₀_plus_r²SCAN's_shift_by_spin–orbit_coupling_in_eV": 0}, "notes_on_the_results": {"notes": ["Band gap in G₀W₀, with spin–orbit coupling: 3.03 eV, direct, at Γ. Other k-points, in another valley or along a flat band, lie so near an edge in energy that whether the gap is direct is too close to tell. Taken at face value, the conduction band is about as high at A as at Γ. Without the coupling the band gap is 3.13 eV. The steps and the error that follow are of that gap.", "In r²SCAN without rVV10, G₀W₀'s two edge states lie 1.99 eV apart. With bare exact exchange in place of r²SCAN's exchange and correlation they would lie 6.8 eV apart, so screening takes back 3.6 eV. The quasiparticles' weights Z are 0.78 at the top and 0.79 at the bottom.", "Convergence: 18 k-points, with the screening and the empty bands cut off at 100 eV, give an unconverged 2.92 eV. Extrapolating the mesh, from 9 and 18 points, changes that by 0.00 eV. Extrapolating the basis, by runs with harder PAW files and cutoffs of up to 260 eV on a coarser mesh, and by a remainder that is fitted to higher cutoffs in small cells, changes it by +0.22 eV. The numerical error is about ±0.06 eV, mostly from the basis."], "on_the_method": {"caveats": ["The numerical error is about ±0.06 eV, mostly from the basis."], "uncertainty_of_the_calculation": {"band gap": "0.06 eV"}}}, "run_times": {"this_calculation": ["G₀W₀@r²SCAN quasiparticle energies with their ground state, 3 runs (14 atoms): from 18 s (1 k-point, 1,189 bands, 100 eV screening cutoff) to 51 s (9 k-points, 1,189 bands, 100 eV screening cutoff) on 4 vCPUs (Intel Xeon), summing to 1.9 min.", "G₀W₀@r²SCAN quasiparticle energies with their ground state, 2 runs (14 atoms): 18 s (18 k-points, 1,189 bands, 100 eV screening cutoff) and 18 s (1 k-point, 2,505 bands, 165 eV screening cutoff) on 16 vCPUs (AMD EPYC).", "G₀W₀@r²SCAN quasiparticle energies with their ground state (14 atoms, 1 k-point, 4,846 bands, 260 eV screening cutoff): 50 s on 60 vCPUs (AMD EPYC).", "r²SCAN+rVV10 single point with band energies, 2 runs (14 atoms, 18 k-points): 7 s (bands at 1 k-point) and 8 s (bands at 5 k-points) on 4 vCPUs (Intel Xeon).", "r²SCAN single point, 2 runs (14 atoms): 11 s (18 k-points) and 17 s (100 k-points) on 4 vCPUs (Intel Xeon).", "r²SCAN single point with band energies (14 atoms, 18 k-points, bands at 44 k-points): 6 s on 16 vCPUs (AMD EPYC).", "r²SCAN single point with band energies, 3 runs (14 atoms, 18 k-points): from 9 s (bands at 2 k-points) to 17 s (bands at 16 k-points) on 4 vCPUs (Intel Xeon), summing to 41 s.", "r²SCAN+SOC single point with band energies (14 atoms, 18 k-points, with a search for the band edges over many further k-points): 10 s on 16 vCPUs (AMD EPYC).", "Together these used 77 vCPU-minutes."]}}